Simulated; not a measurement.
{"formula": "Cr(O2)F4", "space_group": "P-1", "property": "Bader charges", "method": {"name": "r²SCAN+rVV10, with Bader's analysis of the density", "program": "our DFT code", "known_error": "In our tests on over 100 crystals, our DFT code's and VASP's mean charges of an element differed by 0.01 e in the median, and by about 0.3 e at most, in perchlorates, where our DFT code's match a calculation with all the electrons."}, "notes": ["Sites are numbered by element in the order of the structure's list, and are given only where an element's atoms differ by 0.05 e or more.", "A Bader charge is not an oxidation state: in a salt it's usually smaller, and in an alloy it also counts how the atoms share the space.", "Our own script averages the atoms' charges, and gives any maximum of the density on a bond between two like atoms of a non-metal or metalloid to those atoms.", "The remaining notes are on the crystal's structure and ground state.", "Without a U, the gap in r²SCAN+rVV10 of a compound with moments on an open d shell can be several times too narrow.", "r²SCAN+rVV10 can choose the wrong magnetic order, or give one to a crystal that really has none."], "caution": "The crystal's structure or ground state is in some doubt; see the notes after the results.", "values": {"mean_charges_e": {"Cr": 2.24, "O": 0.06, "F": -0.59}, "charges_of_unlike_sites_e": {"F1": -0.55, "F2": -0.63}, "mean_basin_volumes_Å3": {"Cr": 6.8, "O": 14.6, "F": 13.7}}, "structure": {"cell": {"a": 2.933, "b": 4.375, "c": 7.391, "alpha": 105.82, "beta": 92.81, "gamma": 91.88}, "sites": [["Cr", "1a", 0, 0, 0], ["O", "2i", 0.5069, 0.6381, 0.5035], ["F", "2i", -0.0191, 0.1361, 0.7988], ["F", "2i", 0.4838, 0.7272, 0.8997]], "relaxed_in": "r²SCAN+rVV10", "starting_structure": "a calculated one from the Alexandria database"}, "ground_state": {"method": "r²SCAN+rVV10", "program": "our DFT code", "energy_above_hull_meV_per_atom": 63, "magnetic_order": "antiferromagnetic"}, "notes_on_the_results": {"notes": ["The remaining notes are on the crystal's structure and ground state.", "The crystal's relaxation moved far from the starting structure.", "Another structure of this formula, one from Alexandria in space group P-1 too but with its atoms arranged differently, lies 5 meV per atom below the crystal."]}, "run_times": {"this_property": ["Our DFT code, r²SCAN+rVV10 single point with Bader charges (14 atoms, 640 k-points, spin-polarised): 2.5 min on 16 vCPUs (AMD EPYC)."]}}